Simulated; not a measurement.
{"formula": "SmPdSb", "space_group": "P6_3/mmc", "property": "surface energy and work function", "of": {"face": "(1 0 -1 0)", "termination": "half a plane of Sm, with PdSb at 1.32 Å beneath it as cut"}, "method": {"name": "r²SCAN on a slab", "program": "our DFT code", "known_error": "In our r²SCAN tests, work functions were 0.2 eV too low on average and up to 0.7 (37 faces of 16 crystals), and five elements' mean surface energies within 21% of measurement; compounds' are untested."}, "notes": ["The surface stress is rough: in our test on one face of a metal, it went from 0.8 to 1.9 N/m with the mesh and the thickness.", "The cut leaves half of one plane on each side, and a face that ends in a whole plane can have very different values.", "The cut breaks 16.7 Sm–Pd (3.29 Å), 16.7 Sm–Sb (3.29 Å) and 5.6 Pd–Sb (2.63 Å) bonds per nm², for the two new faces together.", "The slab is bare and stoichiometric. A learned potential (PET-OMat) chose its cut and starting positions, from which r²SCAN relaxed it, with its middle held. A reconstruction may have been missed, and no other thickness was tried.", "The values leave out spin–orbit coupling.", "The remaining notes are on the crystal's structure and ground state.", "A real form can lie above another if it is made at high pressure or temperature. DFT can also misrank two forms, as r²SCAN puts rutile above anatase, and hcp Co above bcc.", "Sm is calculated as trivalent, with its 4f electrons held in the core, so their moment and levels are left out. Its PAW file is pslibrary's, regenerated with an added f projector that was set by agreement with VASP.", "The ground state's values with spin–orbit coupling are our DFT code's without it, plus the changes that VASP finds in r²SCAN, since our DFT code can't add it with our PAW files that hold 4f electrons in the core."], "caution": "Some of these results are doubtful; see the notes after them.", "structure": {"cell": {"a": 4.563, "c": 7.886}, "sites": [["Sm", "2a", 0, 0, 0], ["Pd", "2c", "1/3", "2/3", 0.25], ["Sb", "2d", "1/3", "2/3", 0.75]], "relaxed_in": "r²SCAN", "starting_structure": "a calculated one from the Materials Project", "slab": {"atoms": 24, "thickness_A": 15.8, "surface_cell": {"a": 4.56, "b": 7.89, "gamma": 90.0}}}, "values": {"surface_energy_J_per_m2": 1.24, "work_function_eV": 2.18, "tensile_surface_stress_averaged_over_directions_N_per_m": -1.0, "outer_atoms_move_out_from_slab_middle_A": {"Sm": -0.53}}, "ground_state": {"method": "r²SCAN", "program": "our DFT code", "energy_above_hull_meV_per_atom": 73, "magnetic_order_without_4f_moments": "none"}, "notes_on_the_results": {"notes": ["Relaxed in a learned potential, the crystal itself gains a little by distorting, which may have lowered this surface energy by up to 0.10 J/m².", "The remaining notes are on the crystal's structure and ground state.", "The crystal lies 73 meV per atom above another structure of this formula, one built by analogy with a form of YPdSb, in space group F-43m."]}, "run_times": {"this_property": ["The learned potential PET-OMat, first guess at the structure, which DFT may not use (6 atoms): 8 s on 4 vCPUs (AMD EPYC).", "The learned potential PET-OMat, screening and relaxations of candidate slabs, 4 runs (at most 112 atoms): from 40 s (1 face) to 6.1 min (13 faces) on 16 vCPUs, summing to 8.9 min.", "Our DFT code, r²SCAN relaxation in a fixed cell, 3 runs (cell with vacuum): from 36 s (24 atoms, 40 k-points, 6 steps) to 67 s (42 atoms, 15 k-points, 5 steps) on 16 vCPUs (AMD EPYC), summing to 2.5 min.", "Our DFT code, r²SCAN single point, 5 runs: from 17 s (12 atoms, 756 k-points) to 65 s (42 atoms, 35 k-points, cell with vacuum) on 16 vCPUs (AMD EPYC), summing to 3.2 min.", "Our DFT code, r²SCAN single point (6 atoms, 1,428 k-points): 31 s on 4 vCPUs (AMD EPYC).", "Our DFT code, r²SCAN single point with band energies (42 atoms, 35 k-points, bands at 14 k-points, cell with vacuum): 61 s on 16 vCPUs (AMD EPYC).", "Together these used 4.2 vCPU-hours.", "These runs were for 3 cuts of its faces together."]}}